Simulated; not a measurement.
{"formula": "La14AlSn", "space_group": "P4/mmm", "property": "a calculation that gave no result", "of": {"calculation": "a calculation of field gradients", "settings": {"element": "Al", "spin_orbit": false}}, "method": {"name": "a calculation of field gradients, for the crystal as relaxed in r²SCAN", "program": "dft"}, "caution": "The crystal's structure or ground state is in some doubt; see the notes after the results.", "structure": {"cell": {"a": 7.279, "c": 10.428}, "sites": [["La", "1a", 0, 0, 0], ["La", "1c", 0.5, 0.5, 0], ["La", "2e", 0, 0.5, 0.5], ["La", "2f", 0, 0.5, 0], ["La", "8r", 0.2474, 0.2474, 0.2616], ["Al", "1b", 0, 0, 0.5], ["Sn", "1d", 0.5, 0.5, 0.5]], "relaxed_in": "r²SCAN", "starting_structure": "a calculated one from the Alexandria database"}, "ground_state": {"method": "r²SCAN", "program": "dft", "energy_above_hull_meV_per_atom": 28, "magnetic_order": "antiferromagnetic"}, "notes_on_the_results": {"notes": ["The electrons settled in another state when they were calculated again.", "The remaining notes are on the crystal's structure and ground state.", "Only some starts reach its moments, and DFT often gives such a metal moments that the real one lacks, so this one's may not be real.", "Against the structure on which the magnetic orders were first compared, the lowest one's relaxation strains the crystal by up to 2.1%."]}, "run_times": {"this_calculation": ["r²SCAN single point with electric field gradients, 2 runs (32 atoms, 100 k-points, spin-polarised): 3.8 to 4.8 min each on 16 vCPUs (AMD EPYC)."]}}